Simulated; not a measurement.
{"formula": "CaIn2TiO6", "space_group": "R3", "property": "band gap", "method": {"name": "HSE06, without phonons or spin–orbit coupling, but for the values that name the coupling", "program": "dft"}, "notes": ["HSE06's band edges were sought on its k-mesh, at points where the ground state's bands lie at or near their edges, and where its own levels pointed to a narrower gap. So a place that symmetry doesn't fix is usually taken from those bands, and is only rough.", "Coordinates of k are in the reciprocal axes of the conventional cell."], "values": {"band_gap_eV": 4.31, "gap_type": "indirect", "valence_top_at": "near k = (0, 0.03, 0.55)", "conduction_bottom_at": "Γ", "least_direct_gap_eV": 4.36, "least_direct_gap_at": "Γ", "band_gap_with_spin_orbit_eV": 4.3}, "structure": {"cell": {"a": 5.449, "c": 14.524}, "sites": [["Ca", "3a", 0, 0, 0], ["In", "3a", 0, 0, 0.2178], ["In", "3a", 0, 0, 0.7209], ["Ti", "3a", 0, 0, 0.5118], ["O", "9b", 0.0282, 0.338, 0.1181], ["O", "9b", 0.0676, 0.6858, 0.2745]], "relaxed_in": "r²SCAN", "starting_structure": "a calculated one from the Alexandria database"}, "ground_state": {"method": "r²SCAN", "program": "dft", "energy_above_hull_meV_per_atom": 95, "band_gap_eV": 3.37, "magnetic_order": "none"}, "notes_on_the_results": {"notes": ["At their nearest, the two edges' k-points lie 0.24 Å⁻¹ apart.", "The gap with spin–orbit coupling is HSE06's, less the 0.01 eV that the coupling takes from the gap in r²SCAN on this structure."], "on_the_method": {"known_error": "In our tests on 35 oxides of early transition metals to which it gave over 4 eV, HSE06's gap was always wider than the measured one, mostly an edge of absorption, by 1.0 eV on average."}}, "run_times": {"this_property": ["HSE06 single point with band energies (10 atoms, 50 k-points, bands at 7 k-points): 19 s on 16 vCPUs (AMD EPYC).", "r²SCAN+SOC single point with band energies (10 atoms, 98 k-points, with a search for the band edges over many further k-points): 18 s on 16 vCPUs (AMD EPYC).", "Together these used 9.9 vCPU-minutes.", "Of these, the runs added for a study of the band edges with spin–orbit coupling (methods run: r²SCAN+SOC) used 4.8 vCPU-minutes.", "A calculation may also rest on runs that weren't added for it."]}}